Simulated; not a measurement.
{"formula": "InAl3Sb4", "space_group": "P-43m", "property": "phonon spectrum", "method": {"name": "harmonic phonons by finite displacements in r²SCAN+rVV10", "program": "The DFT code for the forces and phonopy 4.13 for the interpolation, with our own scripts for the force constants and sums", "known_error": "In our tests of r²SCAN on insulators without moments, the highest optical frequency at Γ, without any longitudinal shift, was typically 1.3% from the measured one (91 crystals) and the entropy at 298 K 1.2% (62), with nine in ten within about 6 and 4%, but one soft polar mode was 30% too low."}, "notes": ["The force constants are from frozen waves at 6 distinct wavevectors, on a superlattice that is at least 21 Å across.", "The LO–TO splitting is from Born charges and ε∞ found by perturbation theory with r²SCAN.", "The optical frequencies at Γ are without the shift of the longitudinal modes.", "The sums over the modes are given whether or not the crystal survives to each temperature, and leave out anharmonicity and thermal expansion.", "An instability between the calculated wavevectors could be missed, as could a weak one to a uniform strain.", "The Debye temperature is that of a Debye spectrum with the same mean frequency, and can lie far from the usual one, which rests on the sound waves.", "The dispersion's lines are in the reciprocal axes of the conventional cell, and run from Γ up to the wave that doubles the primitive cell. A point with * is interpolated, which is least sure for the lowest branches, and can make a real mode imaginary. At ζ = 0 the longitudinal modes have their shift for that direction.", "The values leave out spin–orbit coupling.", "The remaining notes are on the crystal's structure and ground state.", "Without spin–orbit coupling, a narrow gap in r²SCAN+rVV10 of a compound of Sb, Te, Hg or Tl can be too wide as well as too narrow.", "With spin–orbit coupling a gap in r²SCAN+rVV10 is usually too narrow, so it needn't be nearer the real one than the gap without."], "structure": {"cell": {"a": 6.245}, "sites": [["In", "1a", 0, 0, 0], ["Al", "3c", 0, 0.5, 0.5], ["Sb", "4e", 0.2582, 0.2582, 0.2582]], "relaxed_in": "r²SCAN+rVV10", "starting_structure": "an ordered model of a disordered alloy, made by putting other elements into a structure from the Materials Project or the Crystallography Open Database and relaxing it with the learned potential PET-OMat"}, "values": {"has_imaginary_modes": false, "highest_frequency_cm-1": 331, "optical_frequencies_at_gamma_cm-1": [53, 53, 53, 69, 69, 69, 152, 152, 155, 181, 181, 181, 281, 281, 281, 308, 308, 308, 328, 328, 328], "highest_longitudinal_frequency_at_gamma_cm-1": 331, "frequencies_at_zone_boundary_cm-1": {"R": [40, 40, 40, 49, 49, 50, 50, 50, 147, 147, 147, 151, 181, 181, 181, 298, 298, 298, 310, 310, 310, 310, 310, 329], "X": [48, 48, 59, 59, 70, 88, 88, 91, 103, 109, 138, 138, 175, 175, 191, 282, 289, 289, 291, 291, 303, 303, 320, 331], "M": [51, 51, 60, 61, 70, 86, 86, 89, 122, 124, 124, 128, 177, 177, 190, 289, 290, 290, 292, 303, 305, 305, 305, 318]}, "dispersion_cm-1": {"(ζ, 0, 0)": {"ζ = 0": [0, 0, 0, 53, 53, 53, 69, 69, 69, 152, 152, 155, 181, 181, 184, 281, 281, 281, 308, 308, 319, 328, 328, 331], "ζ = 1/8*": [18, 18, 27, 54, 54, 57, 71, 71, 73, 150, 151, 152, 181, 181, 185, 281, 281, 281, 307, 307, 319, 324, 324, 330], "ζ = 1/4*": [34, 34, 53, 57, 57, 66, 77, 77, 81, 140, 146, 146, 179, 179, 188, 282, 282, 282, 305, 305, 314, 314, 318, 328], "ζ = 3/8*": [44, 44, 58, 58, 67, 84, 85, 85, 88, 125, 141, 141, 177, 177, 190, 282, 284, 284, 298, 298, 306, 306, 319, 330], "ζ = 1/2": [48, 48, 59, 59, 70, 88, 88, 91, 103, 109, 138, 138, 175, 175, 191, 282, 289, 289, 291, 291, 303, 303, 320, 331]}, "(ζ, ζ, 0)": {"ζ = 0": [0, 0, 0, 53, 53, 53, 69, 69, 69, 152, 152, 155, 181, 181, 184, 281, 281, 281, 308, 308, 319, 328, 328, 331], "ζ = 1/8*": [19, 27, 40, 55, 57, 60, 71, 73, 78, 148, 148, 150, 180, 180, 186, 281, 282, 282, 307, 307, 317, 321, 323, 326], "ζ = 1/4": [35, 48, 58, 63, 67, 74, 79, 80, 93, 135, 135, 143, 177, 179, 188, 282, 283, 286, 301, 305, 309, 313, 314, 320], "ζ = 3/8*": [47, 57, 60, 66, 69, 78, 84, 93, 107, 126, 126, 136, 176, 178, 190, 283, 285, 295, 296, 300, 303, 308, 309, 318], "ζ = 1/2": [51, 51, 60, 61, 70, 86, 86, 89, 122, 124, 124, 128, 177, 177, 190, 289, 290, 290, 292, 303, 305, 305, 305, 318]}, "(ζ, ζ, ζ)": {"ζ = 0": [0, 0, 0, 53, 53, 53, 69, 69, 69, 152, 152, 155, 181, 181, 184, 281, 281, 281, 308, 308, 319, 328, 328, 331], "ζ = 1/8*": [25, 25, 51, 55, 55, 67, 69, 79, 79, 146, 146, 147, 180, 180, 186, 282, 282, 282, 307, 307, 316, 320, 320, 324], "ζ = 1/4*": [39, 39, 57, 57, 67, 71, 90, 90, 103, 135, 135, 136, 179, 179, 187, 285, 285, 286, 304, 304, 310, 311, 311, 315], "ζ = 3/8*": [42, 42, 52, 52, 56, 58, 69, 69, 135, 141, 141, 143, 180, 180, 185, 294, 296, 296, 303, 303, 310, 310, 310, 321], "ζ = 1/2": [40, 40, 40, 49, 49, 50, 50, 50, 147, 147, 147, 151, 181, 181, 181, 298, 298, 298, 310, 310, 310, 310, 310, 329]}}, "density_of_states": {"bin_width_cm-1": 20, "percent_of_modes": [0, 2, 13, 13, 7, 2, 10, 3, 8, 5, 0, 0, 0, 0, 16, 19, 2]}, "mean_frequency_cm-1": 178, "mean_frequency_by_element_cm-1": {"In": 121, "Al": 273, "Sb": 122}, "debye_temperature_of_the_mean_frequency_K": 342, "widest_gap_cm-1": 90, "branch_groups": [{"branches": 12, "range_cm-1": [0, 155], "kinetic_energy_percent": {"Sb": 78, "In": 13}}, {"branches": 3, "range_cm-1": [175, 191], "kinetic_energy_percent": {"Sb": 50, "In": 49}}, {"branches": 9, "range_cm-1": [281, 331], "kinetic_energy_percent": {"Al": 87, "Sb": 13}}], "zero_point_energy_meV_per_atom": 33.1, "vibrational_free_energy_meV_per_atom": {"50 K": 32, "100 K": 27, "200 K": 6, "298 K": -25, "600 K": -163, "1000 K": -406}, "vibrational_entropy_J_per_K_mol_atoms": {"50 K": 5.4, "100 K": 13.4, "200 K": 26.1, "298 K": 35.0, "600 K": 51.7, "1000 K": 64.3}, "isochoric_heat_capacity_J_per_K_mol_atoms": {"50 K": 8.4, "100 K": 15.1, "200 K": 21.2, "298 K": 23.1, "600 K": 24.4, "1000 K": 24.8}, "isochoric_specific_heat_at_298_K_J_per_g_K": 0.27, "mean_on_site_force_constant_N_per_m": {"In": 125, "Al": 128, "Sb": 143}, "rms_displacement_along_one_axis_at_298_K_Å": {"In": 0.112, "Al": 0.107, "Sb": 0.101}, "rms_displacement_along_one_axis_at_0_K_Å": {"In": 0.042, "Al": 0.055, "Sb": 0.04}}, "ground_state": {"method": "r²SCAN+rVV10", "program": "dft", "energy_above_hull_meV_per_atom": 6, "magnetic_order": "none"}, "notes_on_the_results": {"notes": ["The zone's boundary is listed only where a wave doubles the cell. The softest mode there has 55% of its kinetic energy on Sb and 41% on In. In moves furthest."]}, "run_times": {"this_property": ["r²SCAN+rVV10 single point (8 atoms, 128 k-points): 10 s on 4 vCPUs (AMD EPYC).", "r²SCAN+rVV10 single point, 28 runs: from 7 s (8 atoms, 128 k-points) to 44 s (32 atoms, 32 k-points) on 16 vCPUs (AMD EPYC), summing to 10 min.", "r²SCAN DFPT permittivity and Born charges with their ground state (8 atoms, 5×5×5 k-mesh, 7×7×7 k-mesh for the density and further k-points of its own for the field's response): 26 s on 16 vCPUs (AMD EPYC).", "phonopy, phonon spectrum and thermal properties from given force constants (8 atoms): 2 s on 4 vCPUs (AMD EPYC).", "phonopy, phonon density of states from given force constants (8 atoms): 3 s on 4 vCPUs (AMD EPYC).", "phonopy, phonon dispersion from given force constants (8 atoms): 2 s on 4 vCPUs (Intel Xeon).", "Together these used 2.9 vCPU-hours."]}}